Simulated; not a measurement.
{"formula": "YbPu(PO4)2", "space_group": "C2", "property": "band gap", "method": {"name": "HSE06, without phonons or spin–orbit coupling", "program": "dft", "known_error": "We have no test on such magnets, and in our tests on four magnetic dioxides of actinides HSE06 missed the measured gap by 0.3 eV on average."}, "notes": ["HSE06 with spin–orbit coupling isn't set up here for magnets.", "Spin–orbit coupling, which is left out, splits a partly filled f shell, and may change this gap markedly.", "Coordinates of k are in the reciprocal axes of the conventional cell.", "The remaining notes are on the crystal's structure and ground state.", "r²SCAN binds trivalent Yb too weakly, by about 0.6 eV for each Yb atom beyond its usual error, and divalent YbCl₂ by 0.4, in our tests against measurement. It also puts Yb's filled 4f levels too high, which narrows the gap of a compound of divalent Yb or closes it.", "A partly filled 5f shell has several states in r²SCAN, and a calculation can end in one that is up to 0.1 eV per atom above the lowest, with another gap and another ranking of the magnetic orders.", "r²SCAN can give a metal moments that are too large, or that the real one lacks, and can choose the wrong order."], "caution": "The crystal's structure or ground state is in some doubt; see the notes after the results.", "values": {"band_gap_eV": 1.15, "gap_type": "direct", "valence_top_at": "Γ", "conduction_bottom_at": "Γ", "least_direct_gap_eV": 1.15, "band_gap_with_spin_orbit_eV": null}, "structure": {"cell": {"a": 7.443, "b": 5.034, "c": 7.92, "beta": 91.5}, "sites": [["Yb", "2a", 0, 0, 0], ["Pu", "2b", 0, 0.98, 0.5], ["P", "4c", 0.108, 0.4335, 0.7554], ["O", "4c", 0.0543, 0.2414, 0.2528], ["O", "4c", 0.052, 0.7271, 0.7588], ["O", "4c", 0.2129, 0.3546, 0.916], ["O", "4c", 0.2037, 0.3752, 0.5877]], "relaxed_in": "r²SCAN", "starting_structure": "a calculated one from the Alexandria database"}, "ground_state": {"method": "r²SCAN", "program": "dft", "energy_above_hull_meV_per_atom": 9, "band_gap_eV": 0.0, "band_gap_with_spin_orbit_eV": 0.0, "magnetic_order": "ferrimagnetic", "kind_of_order_is_decided_in_this_method": false}, "notes_on_the_results": {"notes": ["Both edges belong to the majority spin.", "The conduction bands are as low at the zone-boundary point k = (0, 0, 0.5), to within 0.01 eV.", "The structure was relaxed as a metal's, since r²SCAN leaves it no gap.", "The remaining notes are on the crystal's structure and ground state.", "The ground state's moments on plutonium are the spins alone, without the orbital moments that spin–orbit coupling brings. The real moments on plutonium, and their order, may be quite different, or they may vanish.", "The magnetic order is undecided, since the lowest states are too close to rank with confidence.", "The ground state's Fermi level lies less than 0.1 eV above a gap of about 0.7 eV, with 1 electron between them for every 12 atoms, and less than 0.1 eV below a gap of about 0.6 eV, with 1 hole between them for every 12 atoms. r²SCAN puts the filled 5f levels of plutonium too high and the empty ones too low, which can close a gap, and then makes its magnetic order unreliable. Such salts are usually insulators, so the real crystal may well have a gap."]}, "run_times": {"this_property": ["HSE06 single point with band energies (12 atoms, 108 k-points, bands at 7 k-points, spin-polarised): 16 min on 16 vCPUs (Intel Xeon).", "PBEsol+U single point, 2 runs (12 atoms, 18 k-points, spin-polarised): 42 s to 2.1 min each on 4 vCPUs (Intel Xeon).", "PBEsol+U search for the lowest filling of the orbitals (12 atoms, 18 k-points, spin-polarised, light settings): 90 s on 4 vCPUs (Intel Xeon).", "PBEsol+U single point, with its SCF unconverged (12 atoms, 18 k-points, spin-polarised): 57 s on 4 vCPUs (Intel Xeon).", "HSE06 single point with band energies, with its SCF unconverged, 2 runs (12 atoms, 108 k-points, bands at 7 k-points, spin-polarised): 78 to 95 s each on 16 vCPUs (Intel Xeon).", "Together these used 5.5 vCPU-hours."]}}